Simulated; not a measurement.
{"formula": "AgGeSiP3", "space_group": "Cm", "property": "point defect", "of": {"defect": "C on P's site", "site": ["P", "2a", 0.8218, 0, 0.5803]}, "method": {"name": "HSE06 supercell at one k-point, with the atoms held where r²SCAN left them after a search in PBEsol, and corrected for its size", "program": "VASP 6.6.1, with our DFT code for the band gap and the permittivities, and pydefect 0.10.1 for the correction", "known_error": "Only two deep acceptors' levels were checked, which were 0.06 and 0.13 eV deeper than measured; those tests had no host whose gap r²SCAN closes."}, "notes": ["A shallow level's depth isn't the hybrid's own, since the model takes its mass and permittivity from the study in r²SCAN."], "caution": "Some of these results are doubtful; see the notes after them.", "values": {"host_band_gap_eV": 0.31, "stable_charges": [0, -1], "transition_levels": [{"charges": "0/-1", "above_valence_band_eV": 0.04, "below_conduction_band_eV": 0.27, "kind": "shallow acceptor"}]}, "structure": {"cell": {"a": 12.743, "b": 3.753, "c": 5.608, "beta": 115.89}, "sites": [["Ag", "2a", 0, 0, 0], ["Ge", "2a", 0.3336, 0, 0.3368], ["Si", "2a", 0.6635, 0, 0.665], ["P", "2a", 0.1735, 0, 0.9139], ["P", "2a", 0.5033, 0, 0.2928], ["P", "2a", 0.8218, 0, 0.5803]], "relaxed_in": "r²SCAN", "starting_structure": "a calculated one from the Open Quantum Materials Database"}, "ground_state": {"method": "r²SCAN", "program": "our DFT code", "energy_above_hull_meV_per_atom": 22, "magnetic_order": "none"}, "notes_on_the_results": {"notes": ["Charges from +1 to −1 were calculated, in a supercell of 54 atoms whose images lie 11.3 Å apart. There, at one mean-value k-point, away from Γ, VASP relaxed twelve defect structures with PBEsol, and then, with r²SCAN, the best at each charge that the defect held. A relaxation stops, often at its first step in the second functional, once it is predicted to gain under 4 meV more in the first or 8 meV in the second, and that gain is counted. One that runs out of steps may have up to 50 meV left. The size correction (after Kumagai and Oba) uses a static permittivity of 12.0 to 12.7 by axis, from our DFT code's perturbation theory with r²SCAN. That functional gives this crystal next to no gap, so the permittivity is a rough one, from a coarse k-mesh that avoids the points of high symmetry, and with the response to a field in HSE06. Of three sites it is on the one that is lowest at a charge of −1, by 0.05 and 0.34 eV in PBEsol. Its other charges were started only there, and on another site its levels may differ.", "VASP then ran HSE06 on two of the defect's structures and on the perfect cell, with the atoms held. Those are the states that were stable in r²SCAN or might become so, and the hybrid hasn't tested any other charge. The valence-band top is the perfect cell's highest level, moved by r²SCAN's step from its k-point to the true top, and the gap of 0.3 eV is HSE06's by our DFT code.", "As the Fermi level rises through the gap, the defect's charge goes from 0 to −1. (0/−1) is shallow: no deeper state of its hole was found, and a hydrogen-like model with a calculated band mass of 0.51 free-electron masses binds it by roughly 0.045 eV. No positive state was found to be stable in the gap.", "Counting from the valence-band top, the study from r²SCAN's energies, in the same gap, has (0/−1) shallow, about 0.045 eV from the valence-band top by a hydrogen-like model.", "At a charge of −1, it has 1 Si at 1.88 Å, 2 Ge at 2.01 Å and 1 Ag at 2.28 Å, where P had 1 Si at 2.27 Å, 2 Ge at 2.36 Å and 1 Ag at 2.46 Å, and lies 0.3 Å off the site.", "In HSE06 some of the charge is in a band at a charge of 0, so that state is left out.", "These further numbers aren't settled. A state at a charge of 0 isn't counted, since some of the charge is in a band. If it is counted, then by HSE06's own states, at 0 and −1, (0/−1) lies 0.15 eV inside the valence band. The energy of so spread a hole depends on the cell. At its one k-point, the perfect crystal's highest filled level lies 0.47 eV below the valence-band top, and the hole gains up to 0.12 eV by exchange with itself.", "With so narrow a gap in r²SCAN the bands are far from parabolic, so the band mass is rough, and so is a shallow level's depth. Only the nearest neighbours are listed, so longer bonds may be left out.", "In r²SCAN the crystal's bands meet or nearly do, so its step to the valence-band top is rough.", "The remaining notes are on the crystal's structure and ground state.", "The ground state's bands, in r²SCAN, touch or overlap only slightly, and that functional can close a real gap."]}, "run_times": {"this_property": ["Our DFT code, r²SCAN single point (6 atoms, 72 k-points): 7 s on 4 vCPUs (Intel Xeon Platinum 8375C).", "Our DFT code, HSE06 single point with band energies, 2 runs (6 atoms, 135 k-points): 49 s (bands at 5 k-points) and 71 s (bands at 4 k-points) on 16 vCPUs (AMD EPYC).", "Our DFT code, r²SCAN single point with band energies (6 atoms, 144 k-points, bands at 4 k-points): 8 s on 4 vCPUs (Intel Xeon 6975P-C).", "Our DFT code, r²SCAN DFPT permittivity and Born charges with their ground state (6 atoms, 72 k-points): 14 s on one H100 GPU.", "Our DFT code, HSE06 DFPT permittivity and Born charges with their ground state (6 atoms, 72 k-points): 8.4 min on 16 vCPUs (Intel Xeon 6975P-C).", "Our DFT code, r²SCAN DFPT Γ-point phonons with their ground state (6 atoms, 72 k-points): 19 min on 4 vCPUs (Intel Xeon Platinum 8259CL).", "pydefect, finite-size charge corrections, 12 runs: 2 to 3 s each on 4 vCPUs (AMD EPYC), summing to 32 s.", "Its runs, timed or not, include those on the perfect crystal, and the semilocal search for the defect's structures."]}}